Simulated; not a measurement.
{"formula": "Ca2Pd5Ge2", "space_group": "P4/mmm", "property": "plasma frequency and Fermi velocity", "method": {"name": "r²SCAN", "program": "The DFT code and BoltzTraP2 26.3.1", "known_error": "In our tests on 28 metals, its plasma frequencies missed the measured ones by 13% in the median and were mostly too high, most of all in the magnets Fe and FeSn, at 1.7 and 2.6 times the measured."}, "notes": ["BoltzTraP2 interpolated the bands from 798 irreducible k-points. The sums over the Fermi surface are at 300 K, without spin–orbit coupling. The plasma frequency is Drude's, unscreened. All electrons are taken to have one mean free path λ, which isn't calculated. Correlations that make electrons heavier are left out."], "values": {"plasma_frequency_eV": 4.35, "rms_fermi_velocity_1e5_m_per_s": 5.0, "resistivity_times_mean_free_path_1e-16_ohm_m2": 15.0, "lowest_plasma_frequency_eV": 4.28, "highest_plasma_frequency_eV": 4.48, "resistivity_times_mean_free_path_along_best_axis_1e-16_ohm_m2": 14.8, "resistivity_times_mean_free_path_along_worst_axis_1e-16_ohm_m2": 15.2}, "structure": {"cell": {"a": 4.234, "c": 9.025}, "sites": [["Ca", "1a", 0, 0, 0], ["Ca", "1b", 0, 0, 0.5], ["Pd", "1c", 0.5, 0.5, 0], ["Pd", "4i", 0, 0.5, 0.2252], ["Ge", "2h", 0.5, 0.5, 0.3591]], "relaxed_in": "r²SCAN", "starting_structure": "a calculated one from the Alexandria database"}, "ground_state": {"method": "r²SCAN", "program": "dft", "energy_above_hull_meV_per_atom": 42, "magnetic_order": "none"}, "notes_on_the_results": {"notes": ["The plasma frequency is 4.28 eV in the ab plane and 4.48 along c, with a root mean square of 4.35. On their own k-mesh, these sums have 0.52 states per eV and atom at the Fermi level.", "The resistivity times λ is 15.2 × 10⁻¹⁶ Ω m² in the ab plane and 14.8 along c, with a harmonic mean of 15.0."]}, "run_times": {"this_property": ["r²SCAN single point with band energies, 2 runs (9 atoms, 294 k-points): 16 s (bands at 60 k-points) and 23 s (bands at 126 k-points) on 4 vCPUs (AMD EPYC).", "r²SCAN single point with band energies, 5 runs (9 atoms, 294 k-points): from 9 s (bands at 312 k-points) to 23 s (bands at 320 k-points) on 16 vCPUs, summing to 83 s.", "BoltzTraP2, band interpolation and Boltzmann transport, 4 runs (9 atoms, 6 bands): from 12 s (60 irreducible k-points) to 19 s (798 irreducible k-points) on 4 vCPUs (AMD EPYC), summing to 62 s.", "Together these used 29 vCPU-minutes."]}}